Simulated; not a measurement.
{"formula": "NbCuGa", "space_group": "I4/mmm", "property": "electric field gradients and quadrupole couplings", "method": {"name": "r²SCAN", "program": "dft", "known_error": "In our tests on 74 crystals, 83 quadrupole couplings of various elements lay typically 10% from the measured ones, and within 25% four times in five, though small ones can be far off."}, "notes": ["The gradients are for atoms at rest. Vzz is the tensor's principal value of largest size. A coupling is the size of eQVzz/h, for the isotope's tabulated quadrupole moment Q (Stone, IAEA, INDC(NDS)-0833, 2021)."], "caution": "Some of these results are doubtful; see the notes after them.", "structure": {"cell": {"a": 3.655, "c": 13.311}, "sites": [["Nb", "4e", 0, 0, 0.175], ["Cu", "4c", 0, 0.5, 0], ["Ga", "4e", 0, 0, 0.3739]], "relaxed_in": "r²SCAN", "starting_structure": "a calculated one from the Alexandria database"}, "values": {"sites": {"Nb": {"Vzz_1e21_V_per_m2": -0.4, "asymmetry": 0.0, "isotope": "93Nb", "quadrupole_coupling_size_MHz": 3.13, "highest_NQR_line_MHz": 0.521}, "Cu": {"Vzz_1e21_V_per_m2": 2.0, "asymmetry": 0.24, "Vzz_axis": "at right angles to c", "isotope": "63Cu", "quadrupole_coupling_size_MHz": 10.6, "highest_NQR_line_MHz": 5.37}, "Ga": {"Vzz_1e21_V_per_m2": 1.36, "asymmetry": 0.0, "isotope": "69Ga", "quadrupole_coupling_size_MHz": 5.62, "highest_NQR_line_MHz": 2.81}}}, "ground_state": {"method": "r²SCAN", "program": "dft", "energy_above_hull_meV_per_atom": 65, "magnetic_order": "none"}, "notes_on_the_results": {"notes": ["By Löwdin's projections, Cu's d orbitals hold 9.69 electrons, and dxy + dx²−y² − (dxz + dyz)/2 − dz² is 0.00, with z along the axis of Vzz. These counts move charge from anions to cations, so they compare only between sites with like neighbours, and to about 0.03 electron. A positive imbalance makes Vzz more positive, but uneven p orbitals, which aren't counted, often outweigh it.", "At Nb and Ga, a coarser mesh of k-points may change the gradient by up to a quarter, or by 0.04 × 10²¹ V/m² where it is small.", "The remaining notes are on the crystal's structure and ground state.", "The crystal lies 65 meV per atom above another structure of this formula, one from our own calculations in space group Cmcm."]}, "run_times": {"this_property": ["r²SCAN single point with electric field gradients (6 atoms, 4,608 k-points): 10 s on 16 vCPUs (AMD EPYC).", "r²SCAN single point with electric field gradients (6 atoms, 2,304 k-points): 22 s on 4 vCPUs (Intel Xeon).", "r²SCAN single point (6 atoms, 1,125 k-points): 23 s on 4 vCPUs (Intel Xeon).", "Together these used 5.7 vCPU-minutes."]}}